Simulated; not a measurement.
{"formula": "Ba2SrTc2N6", "space_group": "C2/m", "property": "Bader charges", "method": {"name": "r²SCAN, with Bader's analysis of the density", "program": "our DFT code", "known_error": "In our tests on over 100 crystals, our DFT code's and VASP's mean charges of an element differed by 0.01 e in the median, and by about 0.3 e at most, in perchlorates, where our DFT code's match a calculation with all the electrons."}, "notes": ["A Bader charge is not an oxidation state: in a salt it's usually smaller, and in an alloy it also counts how the atoms share the space.", "Our own script averages the atoms' charges, and gives any maximum of the density on a bond between two like atoms of a non-metal or metalloid to those atoms.", "The remaining notes are on the crystal's structure and ground state.", "The gap in r²SCAN is typically 20 to 30% too narrow, by our tests."], "values": {"mean_charges_e": {"Ba": 1.54, "Sr": 1.58, "Tc": 1.51, "N": -1.28}, "mean_basin_volumes_Å3": {"Ba": 26.0, "Sr": 17.3, "Tc": 15.0, "N": 18.6}}, "structure": {"cell": {"a": 10.874, "b": 6.229, "c": 7.314, "beta": 121.73}, "sites": [["Ba", "4i", 0.2104, 0, 0.6908], ["Sr", "2a", 0, 0, 0], ["Tc", "4i", 0.4696, 0, 0.3001], ["N", "4i", 0.2805, 0, 0.1335], ["N", "8j", 0.0599, 0.2657, 0.3004]], "relaxed_in": "r²SCAN", "starting_structure": "a calculated one from the Alexandria database"}, "ground_state": {"method": "r²SCAN", "program": "our DFT code", "energy_above_hull_meV_per_atom": 8, "magnetic_order": "none"}, "run_times": {"this_property": ["Our DFT code, r²SCAN single point with Bader charges (11 atoms, 180 k-points): 37 s on 4 vCPUs (Intel Xeon)."]}}